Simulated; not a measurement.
{"formula": "Na4Sc3VTe8", "space_group": "R-3m", "property": "relaxed structure and formation energy", "method": {"name": "r²SCAN+rVV10", "program": "dft"}, "notes": ["A learned potential took the relaxation's first steps, and DFT finished it. No distortion of lower symmetry was looked for, except any that an order of spins or orbitals brings, so the crystal may be unstable against one.", "The hull is built from a list of measured and predicted phases of these elements, in the same method. Most of those were relaxed by a learned potential and then loosely by DFT, which in a few left the potential's cell as it was.", "In our tests the cohesive energies of 22 transition metals missed by 0.4 eV per atom on average, and a compound carries its elements' errors in proportion.", "The states at the Fermi level are averaged over about 0.1 eV.", "A label such as Na1 counts that element's sites, in the structure's order.", "Our list of phases has no other structure of this formula, so none was compared.", "r²SCAN+rVV10 can give a metal moments that are too large, or that the real one lacks, and can choose the wrong order."], "caution": "Some of these results are doubtful; see the notes after them.", "structure": {"cell": {"a": 8.323, "c": 22.288}, "sites": [["Na", "3a", 0, 0, 0], ["Na", "9e", 0.5, 0, 0], ["Sc", "9d", 0.5, 0, 0.5], ["V", "3b", 0, 0, 0.5], ["Te", "6c", 0, 0, 0.2415], ["Te", "18h", 0.1622, 0.8378, 0.5728]], "relaxed_in": "r²SCAN+rVV10", "before_relaxation": {"source": "a calculated one from the Alexandria database", "space_group": "R-3m", "cell": {"a": 8.343, "c": 22.766}, "sites": [["Na", "3a", 0, 0, 0], ["Na", "9e", 0.5, 0, 0], ["Sc", "9d", 0.5, 0, 0.5], ["V", "3b", 0, 0, 0.5], ["Te", "6c", 0, 0, 0.2405], ["Te", "18h", 0.1618, 0.8382, 0.5717]]}}, "values": {"formation_energy_eV_per_atom": -1.236, "energy_above_hull_meV_per_atom": 16, "cohesive_energy_eV_per_atom": 3.87, "band_gap_eV": 0.0, "states_at_fermi_level_per_eV_per_atom": 0.12, "unenhanced_sommerfeld_coefficient_mJ_per_K2_per_mol_of_atoms": 0.28, "density_g_per_cm3": 4.84, "volume_Å3_per_atom": 27.86, "magnetic_order": "ferromagnetic", "kind_of_order_is_decided_in_this_method": false, "net_moment_μB_per_formula_unit": 2.02, "formation_energy_with_spin_orbit_eV_per_atom": -1.23, "band_gap_with_spin_orbit_eV": 0.0, "states_at_fermi_level_with_spin_orbit_per_eV_per_atom": null, "dimensions_of_bonding": 3, "is_polar": false, "nearest_neighbours_Å": {"V–Te": 2.85, "Sc–Te": 2.92, "Na–Te": 3.16}, "neighbours": {"Na1": "6 Te at 3.23 Å [NaTe₆ octahedron, angles 83 to 97°]", "Na2": "6 Te at 3.16 Å [NaTe₆ octahedron, angles 80 to 100°]", "Sc": "6 Te (2 at 2.92 and 4 at 2.93 Å) [ScTe₆ octahedron, angles 86 to 94°]", "V": "6 Te at 2.85 Å [VTe₆ octahedron]", "Te1": "3 Sc at 2.92 Å and 3 Na at 3.16 Å", "Te2": "1 V at 2.85 Å, 2 Sc at 2.93 Å and 3 Na (2 at 3.16 and 1 at 3.23 Å)"}, "lowest_mixture_of_other_formulas": [{"formula": "NaScTe2", "space_group": "R-3m", "share_of_atoms": 0.75, "formation_energy_eV_per_atom": -1.409, "structure_is_by_analogy": true}, {"formula": "V3Te4", "space_group": "C2/m", "share_of_atoms": 0.109, "formation_energy_eV_per_atom": -0.595, "structure_is_from": "the Materials Project"}, {"formula": "Na2Te", "space_group": "Fm-3m", "share_of_atoms": 0.094, "formation_energy_eV_per_atom": -1.104, "structure_is_from": "the Materials Project"}, {"formula": "VTe2", "space_group": "Pa-3", "share_of_atoms": 0.047, "formation_energy_eV_per_atom": -0.547, "structure_is_by_analogy": true}], "energy_above_that_mixture_meV_per_atom": 16}, "notes_on_the_results": {"notes": ["The values with spin–orbit coupling rest on a further run, with no atom moved and the spins started along c. All the others leave it out. The states vary steeply with energy near the Fermi level, so their average can be far from the density at that level itself.", "Through its 6 Te, Na1 shares edges with 6 Na and 6 Sc, and corners with 6 V. Through its 6 Te, Na2 shares edges with 6 Na, 4 Sc and 2 V, and corners with 6 Sc. Through its 6 Te, Sc shares edges with 6 Na, 4 Sc and 2 V, and corners with 6 Na. Through its 6 Te, V shares edges with 6 Na and 6 Sc, and corners with 6 Na.", "The formation energy is relative to bcc Na, hcp Sc (ferromagnetic in r²SCAN+rVV10, unlike the real metal; the moments lower that metal by about 40 meV per Sc atom), bcc V and trigonal Te.", "The magnetic order is undecided, since the lowest states are too close to rank with confidence.", "Its Fermi level lies about 0.3 eV below a gap of about 0.7 eV, with 1 hole between them for every 16 atoms."], "on_the_method": {"known_error": "On compounds with a large volume per atom in our tests, it missed measured formation enthalpies by 0.06 eV per atom and volumes by 1.7% on average. Its competing phases and elements may have used any of our builds. Put on one zero, their energies agreed within 0.13 meV per atom in nine of ten, but about one magnetic run in fifty ended in another state."}}, "run_times": {"relaxation_and_ground_state": ["The learned potential PET-OMat, first guess at the structure, which DFT may not use (16 atoms): 13 s on 4 vCPUs (AMD EPYC).", "r²SCAN+rVV10 single point (16 atoms, 25 k-points, spin-polarised): 77 s on 4 vCPUs (Intel Xeon).", "r²SCAN+rVV10 single point, 5 runs (spin-polarised): from 24 s (16 atoms, 98 k-points, light settings) to 2.1 min (16 atoms, 448 k-points) on 16 vCPUs (Intel Xeon), summing to 5.3 min.", "r²SCAN+rVV10 relaxation (16 atoms, 108 k-points, spin-polarised, 6 steps): 5.8 min on 16 vCPUs (Intel Xeon).", "r²SCAN+rVV10 single point, 2 runs (16 atoms, light settings): 16 s (3×3×3 k-mesh, spin-polarised) and 33 s (108 k-points) on 4 vCPUs (Intel Xeon).", "r²SCAN+rVV10 single point, 9 runs (spin-polarised): from 15 s (16 atoms, 3×3×3 k-mesh, light settings) to 7.0 min (32 atoms, 256 k-points) on 16 vCPUs (Intel Xeon), summing to 24 min.", "r²SCAN+rVV10 relaxation, 4 runs (spin-polarised): from 2.0 min (32 atoms, 48 k-points, 4 steps) to 5.0 min (32 atoms, 64 k-points, 4 steps) on 16 vCPUs (Intel Xeon), summing to 13 min.", "r²SCAN+rVV10 single point with band energies, 2 runs (16 atoms, 8×8×8 k-mesh, spin-polarised): 2.1 min (bands at 5 k-points) and 5.2 min (bands at 150 k-points) on 16 vCPUs (Intel Xeon).", "r²SCAN+rVV10 single point with density of states (16 atoms, 48 k-points, 384-point k-mesh for the density of states, spin-polarised): 46 s on 16 vCPUs (Intel Xeon).", "r²SCAN+rVV10+SOC single point with density of states (16 atoms, 48 k-points, 384-point k-mesh for the density of states): 1.9 min on 16 vCPUs (Intel Xeon).", "Together these used 16 vCPU-hours."]}}